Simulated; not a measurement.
{"formula": "Ag4HfTe4", "space_group": "I-42m", "property": "Seebeck coefficient against doping and temperature", "of": {"carriers": "electrons"}, "method": {"name": "Boltzmann equation at a constant relaxation time, on r²SCAN's bands with spin–orbit coupling and without rVV10", "program": "The DFT code and BoltzTraP2 26.3.1", "known_error": "In our only tests with gaps over 1 eV in r²SCAN, on three oxides and TiCoSb, whose gaps reach 2.2 eV, it fell short of all 14 measured coefficients, typically by a third."}, "notes": ["Each mass is that of one parabolic band with as many electrons and the same conductivity or Seebeck coefficient.", "The values without an axis are for grains of all orientations side by side.", "While one sign of carrier conducts, the coefficient depends on how the relaxation time changes with energy, and not on its length. The second set of values has scattering in proportion to the density of states, which in doped crystals missed measurements by more, nearly always falling short, and sometimes had the wrong sign.", "The highest power factor is sought among the dopings of 10¹⁷ to 10²¹ per cm³ that give the coefficient the carriers' own sign, and leave the Fermi level within 0.5 eV of the gap.", "Doping only moves the Fermi level in the static crystal's bands, which is crude at 10²¹ per cm³. Phonon drag and polarons are left out, and whether the crystal can be so doped or so heated isn't calculated.", "The remaining notes are on the crystal's structure and ground state.", "r²SCAN+rVV10 puts Cu's and Ag's filled d levels too high, so such a compound's gap is typically 0.6 to 1.1 eV too narrow, and can close.", "With spin–orbit coupling a gap in r²SCAN+rVV10 is usually too narrow, so it needn't be nearer the real one than the gap without."], "structure": {"cell": {"a": 6.438, "c": 12.875}, "sites": [["Ag", "4c", 0, 0.5, 0], ["Ag", "4e", 0, 0, 0.2443], ["Hf", "2a", 0, 0, 0], ["Te", "8i", 0.2494, 0.2494, 0.1236]], "relaxed_in": "r²SCAN+rVV10", "starting_structure": "a calculated one from the Alexandria database"}, "values": {"net_doping_per_cm3": [1e+18, 1e+19, 1e+20, 1e+21], "seebeck_coefficient_microvolt_per_K": {"300 K": [-598, -400, -211, -51], "600 K": [-677, -479, -283, -103], "900 K": [-725, -527, -330, -143]}, "seebeck_coefficient_with_scattering_by_density_of_states_microvolt_per_K": {"300 K": [-518, -324, -152, -18], "600 K": [-620, -423, -229, -51], "900 K": [-671, -473, -276, -87]}, "seebeck_coefficient_by_axis_microvolt_per_K": {"a": {"300 K": [-606, -409, -219, -53], "600 K": [-683, -484, -288, -105], "900 K": [-728, -530, -332, -144]}, "c": {"300 K": [-584, -386, -197, -47], "600 K": [-667, -469, -273, -98], "900 K": [-719, -521, -324, -140]}}, "conductivity_over_relaxation_time_1e18_per_ohm_m_s": {"300 K": [0.027, 0.26, 2.5, 18], "600 K": [0.02, 0.2, 2.0, 15], "900 K": [0.015, 0.15, 1.5, 12]}, "conductivity_over_relaxation_time_by_axis_1e18_per_ohm_m_s": {"a": {"300 K": [0.024, 0.24, 2.4, 18], "600 K": [0.02, 0.2, 1.9, 15], "900 K": [0.015, 0.15, 1.5, 12]}, "c": {"300 K": [0.031, 0.31, 2.8, 18], "600 K": [0.021, 0.21, 2.0, 15], "900 K": [0.015, 0.15, 1.5, 12]}}, "undoped_seebeck_coefficient_microvolt_per_K": {"900 K": 28}, "undoped_seebeck_coefficient_with_scattering_by_density_of_states_microvolt_per_K": {"900 K": 291}, "undoped_seebeck_coefficient_by_axis_microvolt_per_K": {"a": {"900 K": 129}, "c": {"900 K": -243}}, "undoped_conductivity_over_relaxation_time_1e18_per_ohm_m_s": {"900 K": 0.00017}, "undoped_conductivity_over_relaxation_time_by_axis_1e18_per_ohm_m_s": {"a": {"900 K": 0.00018}, "c": {"900 K": 0.00014}}, "undoped_carriers_of_each_sign_per_cm3": {"900 K": 5300000000000000.0}, "fermi_level_above_the_conduction_band_bottom_eV": {"300 K": [-0.11, -0.05, 0.02, 0.14], "600 K": [-0.29, -0.17, -0.04, 0.12], "900 K": [-0.49, -0.31, -0.13, 0.08]}, "conductivity_mass_in_electron_masses": {"300 K": [1.1, 1.1, 1.1, 1.6], "600 K": [1.4, 1.4, 1.4, 1.9], "900 K": [1.8, 1.9, 1.9, 2.4]}, "seebeck_mass_in_electron_masses": {"300 K": [2.2, 2.2, 2.3, 1.7], "600 K": [2.1, 2.1, 2.1, 1.9], "900 K": [2.0, 2.0, 2.0, 1.9]}, "highest_power_factor_over_relaxation_time_1e10_W_per_m_K2_s": {"300 K": 12, "600 K": 21, "900 K": 26}, "doping_at_that_power_factor_per_cm3": {"300 K": 2e+20, "600 K": 4e+20, "900 K": 6e+20}, "seebeck_coefficient_at_that_power_factor_microvolt_per_K": {"300 K": -163, "600 K": -179, "900 K": -184}, "gap_of_these_bands_eV": 1.76}, "ground_state": {"method": "r²SCAN+rVV10", "program": "dft", "energy_above_hull_meV_per_atom": 60, "magnetic_order": "none"}, "notes_on_the_results": {"notes": ["The bands have a gap of 1.76 eV, against a gap of 1.89 eV without spin–orbit coupling.", "Within 0.3 eV of their bottom, the conduction bands have minima at a point near k = (0.17, 0.17, 1) (4 valleys, in one spin–orbit branch), at a point near k = (0, 0, 0.36) (2 valleys, 0.04 eV higher), at the zone-boundary point k = (0, 0, 1) (one valley, in one spin–orbit branch, 0.04 eV higher), at a point near k = (0.1, 0.1, 1) (one valley, in one spin–orbit branch, 0.24 eV higher) and further off at other points. Here k is in the reciprocal axes of the conventional cell. Valleys with a barrier of under 15 meV between them count as one. Where the coupling parts the spins, a valley that is named for a point may lie beside it. Where two bands cross, the interpolation can make the crossing look like a valley.", "The sums count the calculated bands' states within 1.2 eV of the band edges, with BoltzTraP2's limit on the Fermi function's argument (fd._FD_XMAX) set to 60. For the second set, our script finds the mean squared velocity at each energy in bins of 0.005 meV, on up to eight randomly shifted k-meshes.", "BoltzTraP2 interpolated the bands from 131 k-points that symmetry leaves distinct, and misses further points near the edges by about 3 meV. As a check, the sums were repeated with those further points in the interpolation, with other random shifts. That changes the given tables of Seebeck coefficients and conductivities by 4% or less, with a coefficient's size taken as at least 86 μV/K and at most 500.", "The undoped values hang on the gap, and the coefficient above all on the assumption that electrons and holes have the same relaxation time. At 900 K they hold only for a perfect crystal, since a real one's defects can outnumber so few carriers. At 300 and 600 K so few carriers cross the gap that they aren't given."]}, "run_times": {"this_property": ["r²SCAN single point, 2 runs (9 atoms): 9 s (32 k-points) and 25 s (147 k-points) on 4 vCPUs (AMD EPYC).", "r²SCAN single point with band energies, 3 runs (9 atoms, 32 k-points): from 15 s (bands at 12 k-points) to 23 s (bands at 37 k-points) on 4 vCPUs (AMD EPYC), summing to 55 s.", "r²SCAN+SOC single point with band energies, 3 runs (9 atoms, 32 k-points): from 17 s (bands at 20 k-points) to 54 s (bands at 95 k-points) on 16 vCPUs (AMD EPYC), summing to 1.7 min.", "r²SCAN+SOC single point with band energies (9 atoms, 32 k-points, bands at 9 k-points): 37 s on 4 vCPUs (AMD EPYC).", "BoltzTraP2, band interpolation and Boltzmann transport, 2 runs (9 atoms, 20 bands): 29 s (131 irreducible k-points) and 39 s (167 irreducible k-points) on 4 vCPUs (AMD EPYC).", "BoltzTraP2, band interpolation and search for valleys (9 atoms, 20 bands, 131 irreducible k-points): 16 s on 4 vCPUs (AMD EPYC).", "Together these used 41 vCPU-minutes."]}}